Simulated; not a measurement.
{"formula": "C11H11NO3", "space_group": "P-1", "property": "band gap", "method": {"name": "HSE06, without phonons or spin–orbit coupling, but for the values that name the coupling", "program": "dft", "known_error": ""}, "notes": ["HSE06's band edges were sought on its k-mesh, at points where the ground state's bands lie at or near their edges, and where its own levels pointed to a narrower gap. So a place that symmetry doesn't fix is usually taken from those bands, and is only rough.", "Coordinates of k are in the reciprocal axes of the conventional cell."], "values": {"band_gap_eV": 3.29, "gap_type": "indirect, but nearly direct", "valence_top_at": "near k = (0.25, 0.29, 0)", "conduction_bottom_at": "zone-boundary point k = (0.5, 0, 0)", "least_direct_gap_eV": 3.31, "least_direct_gap_at": "zone-boundary point k = (0.5, 0, 0)", "band_gap_with_spin_orbit_eV": 3.29}, "structure": {"cell": {"a": 5.586, "b": 8.877, "c": 10.276, "alpha": 102.25, "beta": 102.64, "gamma": 100.64}, "sites": [["C", "2i", 0.0043, 0.2407, 0.0075], ["C", "2i", 0.055, 0.4384, 0.7429], ["C", "2i", 0.0504, 0.7132, 0.1204], ["C", "2i", 0.0904, 0.1266, 0.2393], ["C", "2i", 0.1016, 0.7978, 0.4564], ["C", "2i", 0.1574, 0.9207, 0.8535], ["C", "2i", 0.1798, 0.6903, 0.3424], ["C", "2i", 0.2411, 0.2881, 0.0987], ["C", "2i", 0.2378, 0.7734, 0.2369], ["C", "2i", 0.2827, 0.2265, 0.2147], ["C", "2i", 0.3874, 0.6188, 0.4086], ["H", "2i", 0.0538, 0.1536, 0.5876], ["H", "2i", 0.044, 0.729, 0.5256], ["H", "2i", 0.1181, 0.0773, 0.3275], ["H", "2i", 0.2628, 0.8962, 0.5172], ["H", "2i", 0.3153, 0.5472, 0.4722], ["H", "2i", 0.3628, 0.9006, 0.0381], ["H", "2i", 0.3928, 0.3661, 0.078], ["H", "2i", 0.3999, 0.8701, 0.2535], ["H", "2i", 0.4529, 0.5451, 0.3315], ["H", "2i", 0.4516, 0.2862, 0.5249], ["H", "2i", 0.4714, 0.2593, 0.2838], ["O", "2i", 0.1329, 0.4126, 0.8708], ["O", "2i", 0.17, 0.5464, 0.7109], ["O", "2i", 0.3422, 0.0119, 0.838], ["N", "2i", 0.1853, 0.8604, 0.9677]], "relaxed_in": "r²SCAN+rVV10", "starting_structure": "a measured one from the Crystallography Open Database"}, "ground_state": {"method": "r²SCAN+rVV10", "program": "dft", "energy_above_hull_meV_per_atom": 193, "band_gap_eV": 2.55, "magnetic_order": "none"}, "notes_on_the_results": {"notes": ["Spin–orbit coupling doesn't change the gap in r²SCAN on this structure, and so is taken not to change HSE06's."]}, "run_times": {"this_property": ["HSE06 single point with band energies (52 atoms, 24 k-points, bands at 5 k-points): 24 s on 32 vCPUs (AMD EPYC).", "r²SCAN single point, 2 runs (52 atoms): 7 s (24 k-points) and 17 s (96 k-points) on 16 vCPUs (AMD EPYC).", "r²SCAN single point with band energies, 2 runs (52 atoms, 24 k-points): 9 s (bands at 30 k-points) and 18 s (bands at 70 k-points) on 16 vCPUs (AMD EPYC).", "r²SCAN+SOC single point with band energies (52 atoms, 24 k-points, with a search for the band edges over many further k-points): 16 s on 16 vCPUs (AMD EPYC).", "Together these used 31 vCPU-minutes.", "Of these, the runs added for a study of the band edges with spin–orbit coupling (methods run: r²SCAN, r²SCAN+SOC) used 18 vCPU-minutes.", "A calculation may also rest on runs that weren't added for it."]}}